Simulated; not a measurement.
{"formula": "Ca6AsN2Br3", "space_group": "C2/m", "property": "orbital make-up of the electronic states", "method": {"name": "r²SCAN, with Löwdin's projections of the states", "program": "our DFT code", "known_error": "In our tests on 61 crystals, our DFT code and VASP agreed within 0.05 eV on a centre and 1 point on a share nine times in ten, but another choice of orbitals often changes a share by 10 to 60% of itself, and typically moves a centre by 0.1 eV, or by 0.3 for an early metal's d and 0.7 for a metal's p."}, "notes": ["Our DFT code projects the states on free atoms' orbitals, made orthogonal by Löwdin's method, and our own script averages over energy, so counts and shares are approximate.", "A shell's centre is the mean energy of the middle 80% of its filled states, over all its element's atoms, and its marks are the means around their 10% and 90% points. Its count includes its share of the bonds, so a formally empty shell has one too.", "What a shell has below the lowest energy that is counted, as in the 2s bands of N, O and F, is left out, so its count can be short.", "Energies are from the valence-band top, and states are counted down to −12 eV, or −17 for As 4s. A shell may have gaps between its marks, so its centre is a mean and needn't be a level. Weight in a distant band can pull a mark far out, and the centre too.", "The shares of the highest filled and the lowest empty state are means over any states that are degenerate with them. Those within 0.3 eV can differ, since a flatter band nearby can outweigh that state.", "The rest of the states lies in shells that aren't named, such as most elements' outer s, or in no orbital, as between the atoms. Most metals' empty p shells aren't projected on, so their neighbours' counts and shares take in part of that weight.", "The empty d shell of Ca is projected on for the shares, and not for the counts.", "The d shell of Ca is wide enough to take in part of the neighbours' states, so its weight in the filled states can be too high.", "These states are calculated without spin–orbit coupling, which would split Br 4p.", "The remaining notes are on the crystal's structure and ground state.", "The gap in r²SCAN is typically 20 to 30% too narrow, by our tests."], "structure": {"cell": {"a": 6.742, "b": 11.673, "c": 7.339, "beta": 107.87}, "sites": [["Ca", "4i", 0.3093, 0, 0.8156], ["Ca", "8j", 0.2472, 0.1855, 0.1849], ["As", "2a", 0, 0, 0], ["N", "4g", 0, 0.3334, 0], ["Br", "2d", 0, 0.5, 0.5], ["Br", "4h", 0, 0.1638, 0.5]], "relaxed_in": "r²SCAN", "starting_structure": "a calculated one from the Alexandria database"}, "values": {"filled_shells": {"As 4s": {"electrons_per_atom": 1.7, "centre_eV": -8.83, "lower_mark_eV": -8.9, "upper_mark_eV": -8.5}, "As 4p": {"electrons_per_atom": 5.0, "centre_eV": -0.56, "lower_mark_eV": -1.5, "upper_mark_eV": -0.1}, "N 2p": {"electrons_per_atom": 4.9, "centre_eV": -0.8, "lower_mark_eV": -1.4, "upper_mark_eV": -0.2}, "Br 4p": {"electrons_per_atom": 5.7, "centre_eV": -4.22, "lower_mark_eV": -5.0, "upper_mark_eV": -3.3}}, "shares_within_0.3_eV_of_the_valence_band_top_percent": {"As 4p": 44, "N 2p": 30, "Ca 3d": 22, "Br 4p": 2, "the rest": 3}, "shares_within_0.3_eV_of_the_conduction_band_bottom_percent": {"Ca 3d": 91, "N 2p": 1, "Br 4p": 1, "the rest": 7}, "shares_of_the_highest_filled_state_percent": {"As 4p": 44, "N 2p": 31, "Ca 3d": 20, "Br 4p": 2, "the rest": 3}, "shares_of_the_lowest_empty_state_percent": {"Ca 3d": 92, "the rest": 8}}, "ground_state": {"method": "r²SCAN", "program": "our DFT code", "energy_above_hull_meV_per_atom": 44, "magnetic_order": "none"}, "run_times": {"this_property": ["Our DFT code, r²SCAN single point with density of states, 2 runs (12 atoms, 100 k-points, 800-point k-mesh for the density of states): 30 to 42 s each on 16 vCPUs (Intel Xeon).", "Of these, the runs added for the analysis of the shells (methods run: r²SCAN) used 8.0 vCPU-minutes.", "Of these, the runs added for the analysis of the band edges (methods run: r²SCAN) used 11 vCPU-minutes.", "A calculation may also rest on runs that weren't added for it."]}}